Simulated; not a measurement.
{"property": "binding of a point defect to a dislocation", "host": "ZnSe", "host_structure": "zinc-blende", "dislocation": "perfect screw dislocation", "burgers_vector": "1/2⟨110⟩, 4.01 Å long", "line": "⟨110⟩", "form": "another bonding, which relaxed from the start 'glide set, reconstructed with a double period'", "defect": "interstitial Ag", "series": ["Interstitials at the perfect screw dislocation (glide set) in ZnSe, by defect", "Interstitial Ag at the dislocations of ZnSe, by dislocation"], "definition": "The defect's energy in the perfect crystal less that at its best place found at the core, each over the same cell without it, so that a positive value means attraction. The defect is defined by the atoms added and removed, and may take any shape. The main value has the Fermi level at the middle of each method's own gap, and on each side the charge that HSE06 makes stable there, among those found. The cores' own bands keep their filling.", "cell": "A periodic cell of 576 atoms, 16.0 Å long along the line, has two straight dislocations of opposite sign. Each lies 20 Å from the nearest other, and the cell was strained to cancel its mean stress, except along the line. They were begun undissociated, and the cell is too small for widely split partials. One dislocation takes the defect.", "method": "Plane-wave PAW DFT in our DFT code, at 0 K, with no vibrations or spin–orbit coupling. Every run has a cutoff of 330 eV (the middle of its fade, and below the program's default for many elements), with our DFT code's larger frozen core for Se, and Gaussian smearing of 0.01 eV. r²SCAN relaxed the structures, at its own lattice. The values in HSE06 and a dielectric-dependent r²SCAN hybrid (15.6% exact exchange, which is 1/ε∞ in r²SCAN) are single points on those. Each supercell's energy follows our DFT code's search for lower electronic states, magnetic ones included. The reference is a perfect supercell of 576 atoms with the same length along the line. Forces are under 0.02 eV/Å, at the k-point (¼, ¼, ¼). Charged cells have Kumagai and Oba's correction, with r²SCAN's static permittivity (a mean of 9.5), and the two cells are aligned by the potential at the atoms farthest from the cores. A charge counts only where our own test finds its carriers bound to the defect, and not spread through the cell or along a core. A carrier that only a hybrid's own relaxation would trap is missed.", "search": "At the core the learned potential PET-MAD made 96 relaxations, from unlike hollows and other places and from random leaps. At each charge of the main search another learned potential relaxed 76 starts. In 312 more in all, the interstitial had changed places with a near atom. DFT relaxed 27 structures: the lowest of those, and at other charges its own lowest. The perfect crystal was searched likewise, with 7 in DFT.", "known_errors": "This kind of calculation missed its small check against measurements. In Si, r²SCAN binds neutral O 44% and neutral B 90% more strongly than measured, and neutral Au 53% more weakly, though measurements average over sites. A weaker check of sites, mostly against images of nitride alloys, passed with 9 of 10: in eight cases in GaN, AlN and diamond (four from one experiment) r²SCAN puts the solute on the observed side of the core, as its size alone would, and in GaN it picks the dislocation that gathers more Al, but not the one that gathers more Mg. Binding energies in other hosts, and the charge levels, are unchecked. In 15 repeats, a cell with 1.8 times the atoms changed r²SCAN's binding by 0.025 eV (3%) on average, and by up to 0.08 eV (20%) for a charged dopant in GaAs. In 5, a longer line changed it by 0.016 eV (1%) on average. In 29 random cases, two searches from different seeds, one twice as wide and neither with exchanges of atoms, gave main values within 0.05 eV in 25. For a vacancy and an interstitial in SiC they differed by 0.6 and 0.7 eV (19 and 66%). In 6 cases the energy at some charge differed by over 0.1 eV, so the other charges and the levels are less sure. On 67 bindings in 14 semiconductors, r²SCAN in VASP differed by 0.024 eV (2%) on average, and at most by 0.18 eV (43%), for Cu in InP. That leaves out five in which VASP ended in another spin state, and those in which it gave no value. In 58 tests of r²SCAN, PBEsol and RPBE on small cells, these settings gave forces within 0.5% of those at 600 eV with the default cores.", "charge": {"at_the_core": 1, "in_the_perfect_crystal": 1}, "binding_energy_eV": {"r²SCAN": 1.08, "HSE06": 1.07, "dielectric-dependent r²SCAN hybrid": 1.1}, "agreement": "All find attraction. They span 0.03 eV, or 3% of their mean size.", "by_charge": {"+3": {"r²SCAN at the core": "2 Se + 3 Zn at 2.52–3.12 Å, 0.0 μB, but not stable while the clean core is neutral, so the core itself may hold these carriers", "r²SCAN in the perfect crystal": "leaves holes in a band"}, "+2": {"r²SCAN at the core": "2 Se + 3 Zn at 2.51–3.12 Å, 1.0 μB", "r²SCAN in the perfect crystal": "not calculated"}, "+1": {"r²SCAN at the core": "2 Se + 2 Zn at 2.46–2.83 Å, 0.0 μB", "r²SCAN in the perfect crystal": "4 Zn + 6 Se at 2.64–2.88 Å, 0.0 μB", "binding_eV": {"r²SCAN": 1.08, "HSE06": 1.07}}, "0": {"r²SCAN at the core": "2 Se + 4 Zn at 2.52–2.93 Å, 1.0 μB", "r²SCAN in the perfect crystal": "leaves electrons in a band"}, "−1": {"r²SCAN at the core": "2 Se + 4 Zn at 2.56–2.85 Å, 0.0 μB", "r²SCAN in the perfect crystal": "leaves electrons in a band"}, "−3": {"r²SCAN at the core": "leaves electrons in a band", "r²SCAN in the perfect crystal": "not calculated"}}, "charge_levels": {"about": "Transitions between the charges that count, in eV above the perfect crystal's valence edge, so with no shallow, hydrogen-like ones. HSE06 has only the charges that r²SCAN makes stable, or nearly so, in or near its gap, at the core or in the crystal. The core's are given only within the window in which the clean core stays neutral, as judged by the clean array's bands and by opening or forming a bond to trap two carriers, with like trials of one. Here it's narrowed by a deeper trap, which separate runs found by relaxing a guest's charged form without the guest.", "r²SCAN": {"crystal's_gap": 1.88, "in_the_perfect_crystal": "none found", "window": [0.12, 1.77], "at_the_core": {"+2/+1": 0.23, "+1/0": 1.61, "0/−1": 1.68}, "binding_eV_with_the_Fermi_level_at_the_window's_ends": [1.19, 1.34]}, "HSE06": {"crystal's_gap": 2.42, "in_the_perfect_crystal": "none found", "window": [0.4, 2.31], "at_the_core": {"+2/+1": 0.53, "+1/0": 2.08, "0/−1": 2.1}, "binding_eV_with_the_Fermi_level_at_the_window's_ends": [1.22, 1.51]}}, "by_place": {"about": "r²SCAN's binding at each unlike place that it relaxed, with the charge +1 there and in the perfect crystal.", "columns": ["x from the core's middle (Å)", "y", "the clean site's volume (% over the crystal's)", "nearest atoms", "binding (eV)"], "rows": [[0.6, -0.8, 7.0, "2 Se + 2 Zn at 2.46–2.83 Å", 1.08], [4.2, -0.8, -0.9, "2 Se + 3 Zn at 2.46–2.98 Å", 1.01], [4.1, -0.8, -0.9, "2 Se + 2 Zn at 2.43–2.99 Å", 0.93], [4.4, 0.6, -0.3, "4 Se + 4 Zn at 2.61–2.97 Å", 0.9], [4.2, 0.7, -0.3, "4 Se + 4 Zn at 2.60–3.14 Å", 0.85]]}, "structures_in_r²SCAN": {"about": "Of the main states. Atoms are given in Å from the guest, with z along the line, and at the core y normal to {111}. The crystal's nearest neighbours are 2.45 Å apart. An interstitial's clean site is the six nearest atoms of the clean cell. A Löwdin charge depends on its basis, and suits only a comparison of the two places.", "clean_core": {"period_ang": 4.01, "in_8.01_ang_of_line": {"rings_of_3_4_5_or_7_atoms": {}, "atoms_without_their_four_usual_neighbours": {"Se bonded to 3 Zn": 2, "Zn bonded to 3 Se": 2}}, "shortest_and_longest_bonds_ang": {"Zn–Se": [2.31, 2.59]}, "least_and_greatest_bond_angle_deg": [86, 135]}, "at_the_core": {"ang_from_the_core's_middle": 1.0, "clean_site's_Voronoi_volume_percent_over_the_crystal's": 7.0, "electron's_potential_energy_at_the_clean_site_over_the_far_atoms'_eV": 0.14, "nearest_atoms": "2 Se + 2 Zn at 2.46–2.83 Å", "host_atoms_that_moved_over_0.3_bonds": 1, "Lowdin_charge_e": 0.38, "moment_added_to_the_cell_muB": 0.0, "charge_correction_eV": 0.07, "atoms": ["Ag 0.00 0.00 0.00", "Se 0.06 -0.13 2.46", "Se 0.08 0.05 -2.49", "Zn -1.83 1.24 -1.72", "Zn 2.28 0.91 -1.41", "Zn -0.05 -2.55 1.90", "Zn -1.83 1.25 2.37", "Zn -0.06 -2.42 -2.26", "Se 1.11 -3.20 -0.16", "Se 3.35 0.04 0.63", "Zn 2.28 0.87 2.78", "Se 2.02 3.28 -0.65", "Se -3.85 0.14 -1.20", "Se -2.39 -3.13 1.34", "Zn 3.43 -2.41 0.25", "Zn -3.60 -2.34 -0.74", "Se -1.53 3.56 2.00", "Se -1.54 3.57 -2.00"]}, "in_the_perfect_crystal": {"nearest_atoms": "4 Zn + 6 Se at 2.64–2.88 Å", "host_atoms_that_moved_over_0.3_bonds": 0, "Lowdin_charge_e": 0.54, "moment_added_to_the_cell_muB": 0.0, "charge_correction_eV": 0.07, "atoms": ["Ag 0.00 0.00 0.00", "Zn 1.25 -0.88 -2.15", "Zn -2.49 -0.88 0.00", "Zn 0.00 2.64 0.00", "Zn 1.25 -0.88 2.15", "Se -2.35 1.66 0.00", "Se 1.18 1.66 -2.03", "Se -1.17 -1.66 -2.03", "Se 1.18 1.66 2.03", "Se -1.17 -1.66 2.03", "Se 2.35 -1.66 0.00"]}}, "run_times": ["r²SCAN relaxation of the host alone in the dipole's cell, with a search for lower electronic states, in our DFT code (576 atoms): 44 s on one H100.", "a search of a defect's sites and shapes, with the learned potential PET-MAD, 2 runs (576 atoms): 308 to 653 s each on 16 vCPUs (AMD EPYC, AMD EPYC 9755).", "r²SCAN relaxation of the defect in the dipole's cell, with a search for lower electronic states, in our DFT code, 27 runs (577 atoms): 58 to 403 s each on one H100.", "relaxations with a learned potential, and not DFT, 16 runs (577 atoms): 5 to 38 s each on one shared H100.", "r²SCAN relaxation of the host after the guest has left, in the dipole's cell, with a search for lower electronic states, in our DFT code, 9 runs (576 atoms): 47 to 68 s each on one H100.", "HSE06 single point of the defect in the dipole's cell, with a search for lower electronic states, in our DFT code, 5 runs (577 atoms): 108 to 112 s each on one H100.", "HSE06 single point of the host alone in the dipole's cell, with a search for lower electronic states, in our DFT code (576 atoms): 98 s on one H100.", "r²SCAN relaxation of carriers that the clean core traps, in the dipole's cell, with a search for lower electronic states, in our DFT code, 8 runs (576 atoms): 47 to 140 s each on one H100.", "dielectric-dependent r²SCAN hybrid single point of the defect in the dipole's cell, with a search for lower electronic states, in our DFT code (577 atoms): 145 s on one H100.", "dielectric-dependent r²SCAN hybrid single point of the host alone in the dipole's cell, with a search for lower electronic states, in our DFT code (576 atoms): 144 s on one H100.", "r²SCAN relaxation of the host alone in the perfect supercell, with a search for lower electronic states, in our DFT code (576 atoms): 46 s on one H100.", "r²SCAN relaxation of the defect in the perfect supercell, with a search for lower electronic states, in our DFT code, 7 runs (577 atoms): 53 to 88 s each on one H100.", "HSE06 single point of the defect in the perfect supercell, with a search for lower electronic states, in our DFT code (577 atoms): 109 s on one H100.", "HSE06 single point of the host alone in the perfect supercell, with a search for lower electronic states, in our DFT code (576 atoms): 96 s on one H100.", "dielectric-dependent r²SCAN hybrid single point of the defect in the perfect supercell, with a search for lower electronic states, in our DFT code (577 atoms): 143 s on one H100.", "dielectric-dependent r²SCAN hybrid single point of the host alone in the perfect supercell, with a search for lower electronic states, in our DFT code (576 atoms): 143 s on one H100."]}